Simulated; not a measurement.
{"formula": "Ni2ScSbO6", "space_group": "R3", "property": "lattice thermal conductivity", "of": {"temperature_K": 300}, "method": {"name": "the phonons' Boltzmann equation with three-phonon, four-phonon and isotope scattering but none by spins, and wave-like tunnelling between branches, on forces from r²SCAN+U", "program": "The DFT code, phono3py 4.13 and FourPhonon 1.3, with our own scripts for the force constants", "known_error": "In our test of r²SCAN near 300 K on 44 crystals that are bonded in three dimensions, it lay typically 13% above single crystals' measured values and 50% above polycrystals', and one in ten was off by a factor of 2. None of those was a metal or a magnet, or held hydrogen."}, "notes": ["The crystal is taken as perfectly ordered, and any mixing of its elements on one kind of site, as in a solid solution, would usually lower the conductivity, and greatly if their masses differ widely.", "The conductivity is a mean over directions, for the perfect lattice as it is at 0 K, whether or not that survives to this temperature.", "The force constants were fitted to the forces in 142 randomly displaced supercells, with Born charges found by perturbation theory with PBEsol+U, on the crystal as relaxed in that, with a U of 6.2 eV on Ni.", "The forces are those of the ferrimagnetic state that was calculated, at 0 K. Heat that the spins carry is left out, and so is their scattering of phonons. That scattering would lower the lattice's part, above all where the spins are disordered. In our test at 300 K, MnF₂, MnO and MnTe, and NiO and Fe₂O₃ with a U, came out at 0.7 to 1.4 times their measured conductivities, but Cr₂O₃ at 3.4 times.", "The strongest bonds set the cubic forces' share, which says little of a loosely held atom.", "The carriers' medians are weighted by the heat that each mode carries, and that of the free path needn't be the product of the other two. These medians follow whichever modes still carry the heat, so more scattering can raise them.", "Branches are counted from the lowest at each wavevector.", "The phonons' mesh has 1,089 wavevectors, and a listed mode's share of the heat is that of all its equivalent wavevectors together. The modes nearest Γ also stand for the longer waves that the mesh misses, so their shares, and those of the lowest frequencies, depend on the mesh.", "Tunnelling between branches is in the conductivity, and is left out of the shares of the heat and of the medians.", "The grains' walls are taken to scatter every phonon. The values by axis within one grain have the bulk crystal's tunnelling.", "An element's sites are numbered in the order in which the structure lists them.", "The heat capacity and the diffusivity too are the vibrations' alone.", "Wavevectors q are in the reciprocal axes of the conventional cell.", "The values leave out spin–orbit coupling.", "The remaining notes are on the crystal's structure and ground state.", "In our tests on oxides of divalent Mn or Ni, the gap in r²SCAN with a U was mostly too narrow, by up to 1.8 eV.", "r²SCAN+U can choose the wrong magnetic order, or give one to a crystal that really has none."], "structure": {"cell": {"a": 5.174, "c": 14.066}, "sites": [["Ni", "3a", 0, 0, 0], ["Ni", "3a", 0, 0, 0.4951], ["Sc", "3a", 0, 0, 0.2033], ["Sb", "3a", 0, 0, 0.6967], ["O", "9b", 0.0298, 0.3472, 0.7642], ["O", "9b", 0.0375, 0.6667, 0.269]], "relaxed_in": "r²SCAN+U (U = 2.4 eV on Ni)", "starting_structure": "a calculated one from the Materials Project"}, "values": {"conductivity_W_per_m_K": 14, "conductivity_by_axis_W_per_m_K": {"a": 14, "b": 14, "c": 15}, "isotopically_pure_conductivity_W_per_m_K": 14, "conductivity_in_100_nm_grains_W_per_m_K": 7.2, "conductivity_by_axis_within_one_100_nm_grain_W_per_m_K": {"a": 7.1, "b": 7.1, "c": 7.4}, "frequency_below_which_heat_is_carried_in_100_nm_grains_cm-1": {"50%": 101, "90%": 221}, "percent_of_heat_by_the_lowest_three_branches_in_100_nm_grains": 82, "lattice_thermal_diffusivity_mm2_per_s": 4.9, "isochoric_heat_capacity_MJ_per_m3_K": 2.89, "heat_carriers": {"median_free_path_nm": 93, "median_speed_km_per_s": 3.7, "median_lifetime_ps": 20, "percent_of_heat_capacity_that_carries_half_the_heat": 0.56}, "frequency_below_which_heat_is_carried_cm-1": {"50%": 75, "90%": 152}, "percent_of_heat_by_frequency_cm-1": {"0 to 50": 31, "50 to 75": 21, "75 to 100": 18, "100 to 125": 14, "125 to 150": 7, "150 to 175": 2, "175 to 200": 1, "200 to 225": 2, "over 225": 5}, "percent_of_heat_by_branch": {"1": 39, "2": 24, "3": 28, "4": 1, "5": 1, "6": 1, "7 to 30": 7}, "modes_that_carry_the_most_heat": [{"branch": 3, "at": "q = (1/11, 0, 0)", "equivalent_wavevectors": 6, "frequency_cm-1": 50, "speed_km_per_s": 7.2, "lifetime_ps": 56, "percent_of_heat": 7.2}, {"branch": 1, "at": "q = (1/11, 0, 0)", "equivalent_wavevectors": 6, "frequency_cm-1": 26, "speed_km_per_s": 3.8, "lifetime_ps": 150, "percent_of_heat": 5.3}, {"branch": 1, "at": "q = (1/11, 0, 1/3)", "equivalent_wavevectors": 6, "frequency_cm-1": 39, "speed_km_per_s": 3.7, "lifetime_ps": 140, "percent_of_heat": 4.9}, {"branch": 3, "at": "q = (0, 0, 1/3)", "equivalent_wavevectors": 2, "frequency_cm-1": 55, "speed_km_per_s": 6.8, "lifetime_ps": 78, "percent_of_heat": 4.0}, {"branch": 1, "at": "q = (0, 1/11, 1/3)", "equivalent_wavevectors": 6, "frequency_cm-1": 39, "speed_km_per_s": 3.7, "lifetime_ps": 110, "percent_of_heat": 3.7}, {"branch": 2, "at": "q = (1/11, 0, 0)", "equivalent_wavevectors": 6, "frequency_cm-1": 29, "speed_km_per_s": 4.2, "lifetime_ps": 59, "percent_of_heat": 2.5}, {"branch": 3, "at": "q = (1/11, 0, 1/3)", "equivalent_wavevectors": 6, "frequency_cm-1": 75, "speed_km_per_s": 6.9, "lifetime_ps": 20, "percent_of_heat": 2.3}, {"branch": 2, "at": "q = (0, 1/11, 1/3)", "equivalent_wavevectors": 6, "frequency_cm-1": 41, "speed_km_per_s": 3.9, "lifetime_ps": 55, "percent_of_heat": 2.1}], "heat_capacity_weighted_anharmonic_linewidth_percent_of_frequency": 1.3, "cubic_forces_at_classical_thermal_displacements_percent_of_harmonic": 14, "four_phonon_percent_of_heat_carrying_phonons_scattering": 3, "tunnelling_percent_of_conductivity": 2}, "ground_state": {"method": "r²SCAN+U", "program": "dft", "energy_above_hull_meV_per_atom": 0, "magnetic_order": "ferrimagnetic"}, "notes_on_the_results": {"notes": ["The conductivity would be 3% higher without four-phonon scattering, and unchanged in the relaxation-time approximation.", "Our own correction for the longest sound waves, which phono3py's mesh samples poorly, gives 15% of the conductivity.", "Tunnelling isn't calculated again for the mean values without four-phonon scattering, with one isotope of each element and in grains, but is held at 0.23 W/(m K).", "By the fitted force constants, the lowest optical mode at Γ is 181 cm⁻¹, moving the atoms mostly along c, with 71% of its kinetic energy on Ni (51% on Ni1 and 20% on Ni2) and 17% on Sb; and the lowest mode of the waves that double the cell, at q = (0, 1/2, 1), is 119 cm⁻¹, with 41% of its kinetic energy on Sb, 29% on Ni (16% on Ni1 and 13% on Ni2), 19% on O (10% on O2) and 11% on Sc.", "A separate calculation of its harmonic spectrum, by frozen waves, found no imaginary mode at its own wavevectors.", "The remaining notes are on the crystal's structure and ground state.", "Its opposed Ni moments are equal, as in an antiferromagnet, and it counts as ferrimagnetic only because no symmetry relates their sites."]}, "run_times": {"this_property": ["Drawing of randomly displaced supercells: 3 s on 4 vCPUs (Intel Xeon).", "r²SCAN+U single point, 110 runs (spin-polarised): from 12 s (40 atoms, 2×2×2 k-mesh) to 29 s (50 atoms, 12 k-points) on 16 vCPUs (AMD EPYC), summing to 32 min.", "r²SCAN+U single point, 36 runs (30 atoms, spin-polarised): from 18 s (9 k-points) to 33 s (12 k-points) on 4 vCPUs (AMD EPYC), summing to 16 min.", "PBEsol+U single point, 2 runs (10 atoms, spin-polarised): 11 s (98 k-points) and 18 s (7×7×7 k-mesh) on 4 vCPUs (AMD EPYC).", "PBEsol+U relaxation (10 atoms, 98 k-points, spin-polarised, 5 steps): 17 s on 4 vCPUs (AMD EPYC).", "PBEsol+U single point with band energies, 3 runs (10 atoms, 7×7×7 k-mesh, spin-polarised): from 15 s (bands at 15 k-points) to 27 s (bands at 92 k-points) on 4 vCPUs (AMD EPYC), summing to 64 s.", "PBEsol+U DFPT permittivity and Born charges with their ground state (10 atoms, 98 k-points, 128-point k-mesh for the field's response in a reduced basis, 1,152-point k-mesh for the sum of the electric susceptibility, spin-polarised): 2.3 min on 16 vCPUs (AMD EPYC).", "phono3py and FourPhonon, phonon Boltzmann transport with three-phonon scattering and randomly sampled four-phonon processes, after a fit of force constants to given forces (10 atoms, 1,089 three-phonon q-points): 3.5 min on 16 vCPUs (AMD EPYC).", "Together these used 11 vCPU-hours."]}}